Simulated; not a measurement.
{"formula": "Sr2Pd3P3", "space_group": "Immm", "property": "orbital make-up of the electronic states", "method": {"name": "r²SCAN, with Löwdin's projections of the states", "program": "our DFT code", "known_error": "In our tests on 61 crystals, our DFT code and VASP agreed within 0.05 eV on a centre and 1 point on a share nine times in ten, but another choice of orbitals often changes a share by 10 to 60% of itself, and typically moves a centre by 0.1 eV, or by 0.3 for an early metal's d and 0.7 for a metal's p."}, "notes": ["Our DFT code projects the states on free atoms' orbitals, made orthogonal by Löwdin's method, and our own script averages over energy, so counts and shares are approximate.", "A shell's centre is the mean energy of the middle 80% of its filled states, over all its element's atoms, and its marks are the means around their 10% and 90% points. Its count includes its share of the bonds, so a formally empty shell has one too.", "Energies are from the Fermi level, and states are counted down to −12 eV, or −17 for P 3p. A shell may have gaps between its marks, so its centre is a mean and needn't be a level. Weight in a distant band can pull a mark far out, and the centre too.", "Densities of states are of both spins, and are converged to about 5%, except beside narrow peaks and in dips. Those at the Fermi level are averaged over about 0.1 eV, so beside a steep edge they take in its tail.", "The rest of the states lies in shells that aren't named, such as most elements' outer s, or in no orbital, as between the atoms. Most metals' empty p shells aren't projected on, so their neighbours' counts and shares take in part of that weight.", "The empty d shell of Sr is projected on for the shares, and not for the counts.", "The d shell of Sr is wide enough to take in part of the neighbours' states, so its weight at the Fermi level can be too high.", "The remaining notes are on the crystal's structure and ground state.", "A measured crystal that otherwise matches it is reported with a distortion to a lower symmetry, which the calculated one lacks."], "values": {"filled_shells": {"Pd 4d": {"electrons_per_atom": 9.3, "centre_eV": -3.24, "lower_mark_eV": -5.1, "upper_mark_eV": -1.4}, "P 3p": {"electrons_per_atom": 4.0, "centre_eV": -3.71, "lower_mark_eV": -6.3, "upper_mark_eV": -0.7}}, "states_at_the_fermi_level_per_eV_per_atom": 0.26, "mean_states_per_eV_per_atom_in_ranges_from_the_fermi_level": {"−1.5 to 0 eV": 0.53, "−0.3 to 0 eV": 0.46, "0 to 0.3 eV": 0.21, "0 to 1.5 eV": 0.26}, "shares_at_the_fermi_level_percent": {"P 3p": 41, "Pd 4d": 34, "Sr 4d": 16, "the rest": 10}, "states_at_the_fermi_level_per_eV_per_atom_of_its_element": {"Sr 4d": 0.16, "Pd 4d": 0.23, "P 3p": 0.28}}, "structure": {"cell": {"a": 4.201, "b": 4.242, "c": 34.35}, "sites": [["Sr", "4i", 0, 0, 0.1775], ["Sr", "4j", 0.5, 0, 0.0727], ["Pd", "2a", 0, 0, 0], ["Pd", "2c", 0.5, 0.5, 0], ["Pd", "4j", 0.5, 0, 0.2507], ["Pd", "4j", 0.5, 0, 0.3899], ["P", "4i", 0, 0, 0.2887], ["P", "4i", 0, 0, 0.3544], ["P", "4j", 0.5, 0, 0.46]], "relaxed_in": "r²SCAN", "starting_structure": "a measured one from the Crystallography Open Database"}, "ground_state": {"method": "r²SCAN", "program": "our DFT code", "energy_above_hull_meV_per_atom": 0, "magnetic_order": "none"}, "notes_on_the_results": {"notes": ["Within 1.5 eV of the Fermi level the density of states, per eV and atom and averaged over about 0.1 eV, is highest (0.76) at −1.45 eV. Within 1.5 eV of the Fermi level it is lowest (0.19) at +0.75 eV.", "The remaining notes are on the crystal's structure and ground state.", "The crystal's relaxation began in space group Pmmm with 32 atoms in the primitive cell, and ended within 0.03 Å of the higher symmetry of space group Immm."]}, "run_times": {"this_property": ["Our DFT code, r²SCAN single point with density of states, 2 runs (16 atoms, 9×9×9 k-mesh, 16×16×16 k-mesh for the density of states): 1.9 to 2.3 min each on 16 vCPUs (AMD EPYC).", "Of these, the runs added for the analysis of the shells (methods run: r²SCAN) used 30 vCPU-minutes.", "Of these, the runs added for the analysis of the Fermi level (methods run: r²SCAN) used 37 vCPU-minutes.", "A calculation may also rest on runs that weren't added for it."]}}